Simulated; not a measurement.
{"step": "CH2CH* → CH2C* + H*", "face": "ε-TaN(10-11)", "about": "Part of a network of reactions for the thermal atomic layer deposition of TaN on itself. The slab was cut from the crystal at rev-vdW-DF2's lattice (a = 5.210, c = 2.913 Å), and is 9.2 Å thick, with its lowest 58% of atoms held and N outermost. In rev-vdW-DF2 it had the lowest surface energy of 12 endings with the film's own formula, of 4 low-index faces that aren't polar, each in its smallest cell. In rev-vdW-DF2's tests of this slab with Cl, CO and an adatom, a finer k-mesh than the energies' moved an energy of adsorption by up to 0.02 eV (0.7%), a wider cell (where the site was the same) by 0.006 eV (0.3%), and more held layers by 0.03 eV (1.1%), where the percentages are of those energies' mean size. Vibrations are taken on a rigid slab, so by the reduced mass the stretch of a bond to one of its N, other than H's, can be a quarter or more too low. The film is taken to be this form of the crystal, though it may grow in another, or be amorphous.", "method": "Plane-wave PAW DFT in our DFT code. rev-vdW-DF2 made the structures and vibrations, from starts that learned potentials proposed, and r²SCAN+rVV10, optB88-vdW and RPBE are single points on those structures. optB88-vdW is close kin to rev-vdW-DF2, so their agreement shows little, and RPBE has no dispersion, so it binds large fragments too weakly. A star marks what is adsorbed. Each fragment is alone in its cell on a clean face, where a film that grows is crowded and rough. Energies are electronic, with no zero-point energy unless they say so. The slab is Ta48N48, with its lowest 56 atoms held, in a cell of 1.12 nm² by 25 Å, with a dipole correction. Its k-mesh is 2×2 shifted for structures and 3×3 shifted for energies, which are extrapolated from a Gaussian smearing of 0.2 eV. Each energy had a search for lower electronic states. rev-vdW-DF2's also tested for a magnet, and the other methods have spin only where it found one. Wavenumbers are with the slab held still, so by the reduced mass the stretch of a bond to one of its atoms is too low, by up to about half where that atom is much the lighter. Reactants and products are each at their lowest found, and apart, from runs that aren't among those timed here. Atoms count as bonded within 1.22 times the sum of their covalent radii plus 0.1 Å, and hollows of different stacking aren't told apart.", "search": "The learned potential PET-MAD began 18 scans and 40 guesses with the bonds half made, and refined the lowest, which it also tried at 24 other places. Another learned potential climbed from 32 copies of the lowest tops. DFT tried 4 of the lowest paths, and a lower one may exist. Moves between sites and conformers are taken to be faster than the step. One calculator jumped between all these structures, which is the likely cause of any warning on its trajectory's energy.", "known_errors": ["Against 15 barriers of small molecules on Ru, Rh, Ir and NiAl, derived from measurements (three are those of functionals that match molecular beams, one of them RPBE), the mean absolute error was 0.41 eV (46% of the mean size) in rev-vdW-DF2, 0.50 (55%) in r²SCAN+rVV10, 0.35 (39%) in optB88-vdW and 0.16 (18%) in RPBE. On average rev-vdW-DF2 put the 7 from the gas 0.56 eV (77%) too low, the 5 splittings on the surface 0.29 eV (31%) too low and the 3 recombinations 0.28 eV (22%) too high. In rev-vdW-DF2, 29 differences between them of over 0.2 eV (0.87 on average) were 58% off, and 86% had the right sign. So rev-vdW-DF2 missed our pass mark (0.2 eV and 25%, with differences under 50% off and 85% right in sign). RPBE met it. Trends between faces are barely tested. No measured case had a halogen, a precursor or a large ligand, or was on Mo or a silicide.", "A random 162 steps were searched again on PET-MAD alone, about three times as hard and from another seed. In rev-vdW-DF2 its top was over 0.1 eV lower (about 14% of a typical barrier) in 24, and that much higher in 11. Only 10 of the lower ones were converged saddles that lead to the products, and those were at most 0.5 eV lower.", "As a test of the program alone, VASP made r²SCAN+rVV10 single points on the same structures for 1099 steps of smaller fragments without spin. Its barriers differed from our DFT code's by a mean 0.004 eV (0.6% of their mean size), and by at most 0.03."], "outcome": "The top is a saddle that was converged on DFT's forces, with a negative curvature along its mode. DFT relaxations from its two sides gave the structures before and after it. Those could stop at 0.05 eV/Å, so either may be a shelf and no true minimum.", "top_above_the_reactants_eV": {"rev-vdW-DF2": 0.96, "r²SCAN+rVV10": 1.13, "optB88-vdW": 0.89, "RPBE": 0.83, "range": "0.30 eV, 31% of their mean size (0.24 eV without RPBE)"}, "reaction_energy_eV": {"rev-vdW-DF2": -0.39, "r²SCAN+rVV10": -0.27, "optB88-vdW": -0.46, "RPBE": -0.59, "range": "0.32 eV, 75% of their mean size (0.19 eV without RPBE)", "signs": "agree"}, "rates": {"about": "By transition-state theory, at kT/h over the highest in free energy of the top and the two sides, with no tunnelling, diffusion or count of equivalent paths. Where two fragments meet, a constant is per site, and is to be multiplied by both coverages. The adsorbate's atoms vibrate harmonically on a rigid slab, with imaginary modes and those under 50 cm⁻¹ raised to that, which understates the entropy of what is loosely bound.", "°C": [200, 300, 400], "forward": {"rev-vdW-DF2_zero_point_change_to_the_top_eV": -0.13, "rev-vdW-DF2_prefactor_over_the_top_at_300_°C_per_s": "3.1e+13", "log10_rate_constant_per_s": {"rev-vdW-DF2": [4.5, 6.2, 7.4], "r²SCAN+rVV10": [2.8, 4.7, 6.1], "optB88-vdW": [5.3, 6.8, 7.9], "RPBE": [6.0, 7.4, 8.4], "range": [3.2, 2.7, 2.3], "range_without_RPBE": [2.5, 2.1, 1.8]}}, "backward": {"rev-vdW-DF2_zero_point_change_to_the_top_eV": -0.08, "rev-vdW-DF2_prefactor_over_the_top_at_300_°C_per_s": "1.3e+13", "log10_rate_constant_per_s": {"rev-vdW-DF2": [-0.5, 1.9, 3.7], "r²SCAN+rVV10": [-1.1, 1.5, 3.3], "optB88-vdW": [-0.6, 1.9, 3.6], "RPBE": [-1.3, 1.3, 3.1], "range": [0.8, 0.6, 0.6], "range_without_RPBE": [0.6, 0.4, 0.4]}}}, "in_rev-vdW-DF2": {"apart": {"CH2CH*": "C to 3 Ta; C to 2 Ta; H to 1 Ta", "CH2C*": "C to 3 Ta; C to 1 Ta", "H*": "H to 2 Ta"}, "along_the_path": {"before": {"eV_against_the_top_on_the_structures_mesh": -0.66, "parting_C1–H2_Å": 1.14, "bonded": "C to 3 Ta; H to 1 Ta; C to 1 Ta"}, "top": {"eV_against_the_top_on_the_structures_mesh": 0.0, "parting_C1–H2_Å": 1.82, "bonded": "C to 3 Ta; H to 1 Ta; C to 1 Ta"}, "after": {"eV_against_the_top_on_the_structures_mesh": -0.19, "parting_C1–H2_Å": 2.5, "bonded": "C to 3 Ta; H to 1 Ta; C to 1 Ta"}}, "at_the_top": {"bonds_to_the_slab_Å": {"C1–Ta(s)": [2.12, 2.31, 2.52], "H2–Ta(s)": [1.82], "C3–Ta(s)": [2.5]}, "own_bonds_Å": {"C1–C3": 1.38, "C3–H4": 1.11, "C3–H5": 1.1}, "bader_charge_e": -1.24, "bader_charges_e": {"C1": -0.79, "H2": -0.29, "C3": -0.21, "H4": -0.0, "H5": 0.06}, "work_function_eV": {"clean": 4.28, "with_it": 4.4}, "d_band_centre_of_the_bonded_atoms_when_clean_eV": 0.94, "largest_move_of_a_slab_atom_Å": 0.22, "wavenumbers_cm-1": "558i 163 196 276 364 500 557 596 809 963 1306 1420 1681 2843 2993", "structure_Å": "C1 0.00 0.00 0.59; H2 -0.01 1.66 1.36; C3 -0.51 -1.01 1.39; H4 0.10 -1.88 1.70; H5 -1.39 -0.85 2.04; Ta(s) 1.62 -0.69 -1.22; Ta(s) -1.77 -0.67 -0.75; Ta(s) 0.27 1.83 -0.44"}}, "run_times": ["a search for a fragment's poses with the learned potential PET-MAD (101 atoms): 204 s on 16 vCPUs (Intel Xeon).", "a search for a step's saddles with the learned potential PET-MAD (101 atoms): 461 s on 16 vCPUs (AMD EPYC).", "rev-vdW-DF2 search for a saddle and its ends in our DFT code, with the learned potential PET-MAD choosing the steps, 2 runs (101 atoms): 2,005 to 3,451 s each on 16 vCPUs (Intel Xeon).", "rev-vdW-DF2 relaxation of a slab in our DFT code (96 atoms): 72 s on 16 vCPUs (AMD EPYC).", "rev-vdW-DF2 single point on a slab in our DFT code, with a search for lower electronic states, 3 runs (96 to 101 atoms): 51 to 1,028 s each on 16 vCPUs (Intel Xeon).", "r²SCAN+rVV10 single point on a slab in our DFT code, with a search for lower electronic states, 2 runs (96 to 101 atoms): 514 to 601 s each on 16 vCPUs (Intel Xeon).", "optB88-vdW single point on a slab in our DFT code, with a search for lower electronic states, 2 runs (96 to 101 atoms): 78 to 111 s each on 16 vCPUs (AMD EPYC).", "RPBE single point on a slab in our DFT code, with a search for lower electronic states, 2 runs (96 to 101 atoms): 153 to 180 s each on 16 vCPUs (Intel Xeon).", "searches for saddles and their ends with a learned potential, and not DFT (101 atoms): 21 s on one shared H100.", "rev-vdW-DF2 force constants of an adsorbate by finite differences in our DFT code (101 atoms): 2,782 s on 16 vCPUs (Intel Xeon)."]}